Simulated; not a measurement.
{"formula": "K2LiAlF6", "space_group": "Fm-3m", "property": "dielectric response", "method": {"name": "r²SCAN perturbation theory, at 0 K", "program": "dft", "known_error": "In our tests against measurements, in r²SCAN, electronic permittivities of main-group and closed-shell compounds were typically 4% too high (65 crystals), and static ones under 20 were 4% off (85, mostly measured at room temperature)."}, "notes": ["The indices and the reflectance, at normal incidence, hold well below the gap and above the vibrations, and the polarisability is by Clausius and Mossotti's relation.", "Tensors have x along a and y in the plane of a and b, and a Born tensor is that of the atom at its site's listed position, with a row for each direction of the field.", "The listed frequencies are harmonic, at Γ and transverse, with each degenerate set given once. Stability away from Γ wasn't calculated.", "The remaining notes are on the crystal's structure and ground state.", "The gap of a halide in r²SCAN is typically 25 to 35% too narrow, by our tests."], "values": {"static_permittivity": 6.9, "electronic_permittivity": 2.03, "ionic_permittivity": 4.87, "refractive_index": 1.42, "principal_refractive_indices": [1.424, 1.424, 1.424], "birefringence": 0.0, "reflectance_below_the_gap": 0.031, "electronic_polarisability_Å3_per_formula_unit": 7.27, "static_permittivity_tensor": [[6.9, 0, 0], [0, 6.9, 0], [0, 0, 6.9]], "electronic_permittivity_tensor": [[2.03, 0, 0], [0, 2.03, 0], [0, 0, 2.03]], "born_charges_e": [{"site": "K", "mean": 1.18}, {"site": "Li", "mean": 1.14}, {"site": "Al", "mean": 2.76}, {"site": "F", "mean": -1.04, "tensor": [[-1.28, 0, 0], [0, -0.92, 0], [0, 0, -0.92]]}], "infrared_active_frequencies_cm-1": [175, 275, 387, 572], "permittivity_that_each_adds": [2.58, 1.72, 0.15, 0.42], "other_optical_frequencies_cm-1": [125, 161, 236, 338, 356, 541], "highest_polar_longitudinal_frequency_cm-1": 653}, "measured": ["Measured on K2LiAlF6 (phase not stated): refractive index 1.39 (single crystal, at 589 nm, along c).", "Measured on K2LiAlF6 (phase not stated): refractive index 1.391 (single crystal, at 589 nm, in the basal plane)."], "structure": {"cell": {"a": 7.816}, "sites": [["K", "8c", 0.25, 0.25, 0.25], ["Li", "4a", 0, 0, 0], ["Al", "4b", 0.5, 0.5, 0.5], ["F", "24e", 0.2671, 0, 0]], "relaxed_in": "r²SCAN", "starting_structure": "a measured one from the Crystallography Open Database"}, "ground_state": {"method": "r²SCAN", "program": "dft", "energy_above_hull_meV_per_atom": 0, "magnetic_order": "none"}, "notes_on_the_results": {"notes": ["Of the 4.87 that the ions add to the mean permittivity, 2.58 comes from the vibration at 175 cm⁻¹ (kinetic energy 64% K and 31% F), 1.72 from that at 275 cm⁻¹ (93% Li) and 0.42 from that at 572 cm⁻¹ (61% Al and 36% F). The polar vibrations' mean frequency, weighted by what each adds and taken over inverse squares, is 211 cm⁻¹.", "The lowest optical vibration's kinetic energy is 100% F, and the highest one's 61% Al and 36% F.", "The structure's symmetry forbids piezoelectricity."]}, "run_times": {"this_property": ["r²SCAN DFPT Γ-point phonons, permittivity and Born charges with their ground state (10 atoms, 4×4×4 k-mesh, further k-points of its own for the field's response): 27 s on 4 vCPUs (AMD EPYC)."]}}